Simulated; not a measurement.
{"formula": "Cs3KCd2Br8", "space_group": "P-3m1", "property": "band gap", "method": {"name": "HSE06, without phonons or spin–orbit coupling, but for the values that name the coupling", "program": "dft"}, "notes": ["The change that spin–orbit coupling makes to the gap is from HSE06 made self-consistent with it."], "structure": {"cell": {"a": 7.952, "c": 10.267}, "sites": [["Cs", "1a", 0, 0, 0], ["Cs", "2d", "1/3", "2/3", 0.397], ["K", "1b", 0, 0, 0.5], ["Cd", "2d", "1/3", "2/3", 0.8179], ["Br", "2d", "1/3", "2/3", 0.0634], ["Br", "6i", 0.1658, 0.8342, 0.6993]], "relaxed_in": "r²SCAN+rVV10", "starting_structure": "a calculated one from the Alexandria database"}, "values": {"band_gap_eV": 4.67, "gap_type": "direct", "valence_top_at": "Γ", "conduction_bottom_at": "Γ", "least_direct_gap_eV": 4.67, "band_gap_with_spin_orbit_eV": 4.5, "least_direct_gap_with_spin_orbit_eV": 4.5}, "ground_state": {"method": "r²SCAN+rVV10", "program": "dft", "energy_above_hull_meV_per_atom": 69, "band_gap_eV": 4.02, "magnetic_order": "none"}, "notes_on_the_results": {"on_the_method": {"known_error": "In our tests on ten ionic halides to which it gave 4 to 6 eV, HSE06 was 1.1 to 2.6 eV narrower than the measured band gap."}}, "run_times": {"this_property": ["HSE06 single point with band energies, 2 runs (14 atoms): 21 s (18 k-points, bands at 2 k-points) and 27 s (9 k-points, bands at 4 k-points) on 16 vCPUs (Intel Xeon).", "r²SCAN+SOC single point with band energies (14 atoms, 18 k-points, with a search for the band edges over many further k-points): 10 s on 16 vCPUs (Intel Xeon).", "HSE06+SOC single point (14 atoms, 9 k-points): 65 s on 16 vCPUs (Intel Xeon).", "r²SCAN single point, 2 runs (14 atoms): 11 s (18 k-points) and 16 s (100 k-points) on 4 vCPUs (Intel Xeon).", "r²SCAN single point with band energies (14 atoms, 18 k-points, bands at 29 k-points): 7 s on 16 vCPUs (Intel Xeon).", "r²SCAN single point with band energies (14 atoms, 18 k-points, bands at 3 k-points): 9 s on 4 vCPUs (Intel Xeon).", "Together these used 37 vCPU-minutes."]}}